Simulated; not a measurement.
{"formula": "LaZr3F15", "space_group": "R3m", "property": "Bader charges", "method": {"name": "r²SCAN, with Bader's analysis of the density", "program": "our DFT code", "known_error": "In our tests on over 100 crystals, our DFT code's and VASP's mean charges of an element differed by 0.01 e in the median, and by about 0.3 e at most, in perchlorates, where our DFT code's match a calculation with all the electrons."}, "notes": ["A Bader charge is not an oxidation state: in a salt it's usually smaller, and in an alloy it also counts how the atoms share the space.", "Our own script averages the atoms' charges, and gives any maximum of the density on a bond between two like atoms of a non-metal or metalloid to those atoms.", "The remaining notes are on the crystal's structure and ground state.", "The gap of a halide in r²SCAN is typically 25 to 35% too narrow, by our tests."], "structure": {"cell": {"a": 12.407, "c": 6.213}, "sites": [["La", "3a", 0, 0, 0.0217], ["Zr", "9b", 0.1442, 0.8558, 0.5161], ["F", "9b", 0.0741, 0.9259, 0.3107], ["F", "9b", 0.0801, 0.9199, 0.755], ["F", "9b", 0.2189, 0.7811, 0.7028], ["F", "18c", 0.0802, 0.3746, 0.2954]], "relaxed_in": "r²SCAN", "starting_structure": "a calculated one from the Open Quantum Materials Database"}, "values": {"mean_charges_e": {"La": 2.45, "Zr": 2.92, "F": -0.75}, "mean_basin_volumes_Å3": {"La": 16.4, "Zr": 9.7, "F": 14.8}}, "ground_state": {"method": "r²SCAN", "program": "our DFT code", "energy_above_hull_meV_per_atom": 23, "magnetic_order": "none"}, "notes_on_the_results": {"notes": ["The basins leave out 3% of the cell, where the density is under 0.001 electrons per bohr³."]}, "run_times": {"this_property": ["Our DFT code, r²SCAN single point with Bader charges (19 atoms, 135 k-points): 36 s on 4 vCPUs (AMD EPYC)."]}}